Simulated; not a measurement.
{"formula": "Sr3(BO3)As", "space_group": "P6_3/mmc", "property": "relaxed structure and formation energy", "method": {"name": "r²SCAN", "program": "dft", "known_error": "On oxides and halides in our tests, it missed measured formation enthalpies by 0.07 eV per atom and volumes by 1% on average. Its competing phases and elements may have used any of our builds. Put on one zero, their energies agreed within 0.13 meV per atom in nine of ten, but about one magnetic run in fifty ended in another state."}, "notes": ["A learned potential took the relaxation's first steps, and DFT finished it. No distortion of lower symmetry was looked for, except any that an order of spins or orbitals brings, so the crystal may be unstable against one.", "The hull is built from a list of measured and predicted phases of these elements, in the same method. Most of those were relaxed by a learned potential and then loosely by DFT, which in a few left the potential's cell as it was.", "A label such as Sr1 counts that element's sites, in the structure's order.", "Our list of phases has no other structure of this formula, so none was compared.", "The gap in r²SCAN is typically 20 to 30% too narrow, by our tests."], "values": {"formation_energy_eV_per_atom": -2.604, "energy_above_hull_meV_per_atom": 0, "cohesive_energy_eV_per_atom": 5.47, "band_gap_eV": 2.48, "gap_is_direct": false, "least_direct_gap_eV": 2.7, "density_g_per_cm3": 4.19, "volume_Å3_per_atom": 19.63, "magnetic_order": "none", "dimensions_of_bonding": 3, "is_polar": false, "nearest_neighbours_Å": {"B–O": 1.38, "Sr–O": 2.53, "Sr–As": 3.25}, "neighbours": {"Sr1": "6 O at 2.65 Å and 2 As at 3.25 Å [SrO₆As₂ hexagonal bipyramid]", "Sr2": "3 O at 2.53 Å and 3 As at 3.33 Å", "B": "3 O at 1.38 Å", "As": "8 Sr (2 at 3.25 and 6 at 3.33 Å)", "O": "1 B at 1.38 Å and 4 Sr (2 at 2.53 and 2 at 2.65 Å)"}, "shortest_distances_of_other_pairs_Å": {"Sr–B": 3.05, "Sr–Sr": 3.59}, "lowest_mixture_of_other_formulas": [{"formula": "Sr3(BO3)2", "space_group": "R-3c", "share_of_atoms": 0.644, "formation_energy_eV_per_atom": -3.097, "structure_is_from": "the Materials Project"}, {"formula": "Sr4As3", "space_group": "Pbam", "share_of_atoms": 0.182, "formation_energy_eV_per_atom": -1.353, "structure_is_from": "the Materials Project"}, {"formula": "Sr4As2O", "space_group": "I4/mmm", "share_of_atoms": 0.164, "formation_energy_eV_per_atom": -1.853, "structure_is_from": "the Materials Project"}, {"formula": "SrB6", "space_group": "Pm-3m", "share_of_atoms": 0.009, "formation_energy_eV_per_atom": -0.527, "structure_is_from": "the Materials Project"}], "energy_above_that_mixture_meV_per_atom": -52}, "structure": {"cell": {"a": 5.282, "c": 12.999}, "sites": [["Sr", "2b", 0, 0, 0.25], ["Sr", "4f", "1/3", "2/3", 0.6037], ["B", "2c", "1/3", "2/3", 0.25], ["As", "2a", 0, 0, 0], ["O", "6h", 0.4841, 0.9682, 0.25]], "relaxed_in": "r²SCAN", "before_relaxation": {"source": "a calculated one, made by putting other elements into a structure from the Materials Project or the Crystallography Open Database and relaxing it with the learned potential PET-OMat", "space_group": "P6_3/mmc", "cell": {"a": 5.321, "c": 13.081}, "sites": [["Sr", "2b", 0, 0, 0.25], ["Sr", "4f", "1/3", "2/3", 0.6029], ["B", "2c", "1/3", "2/3", 0.25], ["As", "2a", 0, 0, 0], ["O", "6h", 0.4842, 0.9684, 0.25]]}}, "notes_on_the_results": {"notes": ["Through its 2 As and 6 O, Sr1 shares faces with 6 Sr, edges with 3 B, and corners with 14 Sr. Through its 3 As and 3 O, Sr2 shares faces with 4 Sr, edges with 3 Sr, and corners with 12 Sr (Sr–As–Sr 105 to 180°) and 3 B. Through its 3 O, B shares edges with 3 Sr, and corners with 6 Sr.", "The formation energy is relative to fcc Sr (ferromagnetic in r²SCAN, unlike the real metal; the moments lower that metal by about 8 meV per Sr atom), α-rhombohedral B, black As (not its usual form) and O₂ molecules.", "The relaxed crystal is itself among the listed phases, one from our own calculations.", "No moments survive from a start with parallel spins.", "The band gap is indirect, from K to Γ. The least direct gap lies at Γ."]}, "run_times": {"relaxation_and_ground_state": ["The learned potential PET-MAD, first guess at the structure, which DFT may not use (16 atoms): 20 s on 4 vCPUs (AMD EPYC).", "r²SCAN single point, 2 runs (16 atoms): 12 s (147 k-points) and 18 s (50 k-points, spin-polarised) on 4 vCPUs (AMD EPYC).", "r²SCAN relaxation (16 atoms, 50 k-points, 6 steps): 18 s on 4 vCPUs (AMD EPYC).", "r²SCAN single point with band energies, 2 runs (16 atoms, 50 k-points): 13 s (bands at 18 k-points) and 16 s (bands at 37 k-points) on 4 vCPUs (AMD EPYC).", "Together these used 6.5 vCPU-minutes."]}}